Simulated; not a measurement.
{"formula": "CuInAt4", "space_group": "I-4", "property": "refractive index and optical absorption", "method": {"name": "r²SCAN+rVV10 by independent particles, moved to HSE06's gap, without excitons, local fields, phonons or spin–orbit coupling", "program": "dft", "known_error": "In our test on PbTe, whose gap spin–orbit coupling nearly closes, this method falsely made it a solar cell of 28% efficiency."}, "notes": ["The onsets share the error of HSE06's gap. We have no test against measurement on compounds of Po or At, and in our tests on 56 of Tl, Pb or Bi, HSE06 without spin–orbit coupling missed the measured gap by 0.5 eV on average, and was usually too wide.", "The remaining notes are on the crystal's structure and ground state.", "Nearly all the compounds of At from which the hull is built are copies of like elements' compounds, so a missing competing phase is likelier than usual.", "Spin–orbit coupling, left out unless a result names it, is strong in At. In our r²SCAN tests it raised four astatides' formation energies by 0.2 eV per At atom, lowered KAtF₄'s by as much, and narrowed the astatides' gaps by up to 0.9 eV.", "The ground state's two gaps alone don't show whether spin–orbit coupling has inverted the bands.", "With spin–orbit coupling a gap in r²SCAN+rVV10 is usually too narrow, unless the bands are inverted, so it needn't be nearer the real one than the gap without."], "caution": "Some of these results are doubtful; see the notes after them.", "structure": {"cell": {"a": 6.282, "c": 12.231}, "sites": [["Cu", "2a", 0, 0, 0], ["In", "2c", 0, 0.5, 0.25], ["At", "8g", 0.2407, 0.2689, 0.8825]], "relaxed_in": "r²SCAN+rVV10", "starting_structure": "a guess, made by putting other elements into another crystal's structure, with its cell estimated from like compounds, by learned potentials and a fit to DFT's volumes"}, "values": {"refractive_index_at_long_wavelengths": 2.47, "electronic_permittivity": 6.11, "refractive_index_at_589_nm": 2.85, "refractive_index_at_589_nm_by_polarisation": {"across c": 2.84, "along c": 2.88}, "birefringence_at_long_wavelengths": 0.031, "birefringence_at_589_nm": 0.045, "abbe_number": null, "onset_of_direct_absorption_at_1_per_μm_eV": 1.66, "onset_above_band_gap_eV": 0.05, "onset_of_direct_absorption_at_10_per_μm_eV": 2.32, "direct_absorption_at_589_nm_per_μm": 5.7, "efficiency_of_an_ideal_solar_cell_0.5_μm_thick_by_direct_absorption_percent": 28.5}, "ground_state": {"method": "r²SCAN+rVV10", "program": "dft", "energy_above_hull_meV_per_atom": 0, "magnetic_order": "none"}, "notes_on_the_results": {"notes": ["Spin–orbit coupling takes much of HSE06's gap, so this spectrum, which lacks it, may be far from the real one.", "Every transition is moved up by 0.65 eV, which makes the least direct gap 1.61 eV, as in HSE06. That is also its band gap.", "The transition across r²SCAN+rVV10's least direct gap, at Γ, is allowed: its Kane energy 2|p|²/m is 1.31 eV, as a mean over polarisations (0.00 across c and 3.9 along c). Another strong transition lies only 0.05 eV higher, and isn't counted.", "The polarisations' onsets lie close together: their spread, from where one reaches 1 per μm to where all do, is 0.05 eV.", "Up to 9 eV, the mean ε₂, smoothed by 0.1 eV, has peaks of 4.4 at 2.5 eV, 3.2 at 3.8 eV, 6.7 at 5.0 eV and 8.1 at 6.9 eV.", "Light of 589 nm lies above the direct gap, so the index there is the real part of a complex one, which we haven't tested and which can change fast with the wavelength. The mean index doesn't rise from 656 nm to 486, where it is 2.80 and 2.67, so it has no Abbe number.", "Sunlight (AM1.5G) offers 25.2 mA/cm² above the band gap of 1.61 eV, of which a film 500 nm thick on a mirror, with no reflection at its front, absorbs 23.6. With only the radiative loss of a perfect absorber with that gap, a film's efficiency would be 28.5%.", "Spin–orbit coupling, which is left out, narrows the least direct gap by 0.83 eV, and may move the onsets by as much. The absorption at 589 nm could then be much stronger. A solar cell's efficiency could be far from this one.", "The remaining notes are on the crystal's structure and ground state.", "At its size, the gap in r²SCAN+rVV10 is typically 20 to 40% too narrow, by our tests, and can be under half the real one."]}, "run_times": {"this_property": ["HSE06 single point with band energies (6 atoms, 75 k-points, bands at 4 k-points): 91 s on 16 vCPUs (Intel Xeon).", "r²SCAN+rVV10 single point with independent-particle optics, 2 runs (6 atoms, 128 k-points): 75 s (1 k-point for the optics, 12 empty bands) and 5.4 min (41 empty bands, k·p interpolation between the k-points) on 4 vCPUs (Intel Xeon).", "Together these used 51 vCPU-minutes."]}}